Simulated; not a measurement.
{"formula": "Cs2In2(Te4O10)(TeO3)2", "space_group": "P-1", "property": "surface energy and band edges", "of": {"face": "(1 1 -1)", "termination": "O, with O (out of CsO2) at 0.19 Å, CsO (out of CsO2) at 0.52 Å and Te at 1.08 Å beneath it as cut"}, "method": {"name": "r²SCAN on a slab, with HSE06 for the band edges that are marked so", "program": "dft", "known_error": "In our tests on ten faces, ionisation energies were on average 0.4 eV off in HSE06 and 0.8 in r²SCAN, and up to 1.1 and 1.7 too low (MgO), and seven faces' affinities 0.3 and 0.4 eV off on average, and up to 0.9 and 1.2; the surface energy is untested."}, "notes": ["The band edges are the crystal's own, and leave out the face's states in the gap.", "The cut isn't flat, but goes round some atoms.", "The cut breaks 5.8 Cs–O (2.99 to 3.80 Å), 3.9 In–O (2.17 Å) and 1.9 Te–O (2.14 Å) bonds per nm², for the two new faces together.", "The slab is bare and stoichiometric. A learned potential (PET-OMat) chose its cut and starting positions, from which r²SCAN relaxed it, with its middle held. A reconstruction may have been missed.", "The values leave out spin–orbit coupling.", "The remaining notes are on the crystal's structure and ground state.", "The gap in r²SCAN is typically 20 to 30% too narrow, by our tests."], "structure": {"cell": {"a": 5.831, "b": 7.849, "c": 11.349, "alpha": 79.27, "beta": 89.44, "gamma": 70.03}, "sites": [["Cs", "2i", 0.1743, 0.6128, 0.3385], ["In", "1a", 0, 0, 0], ["In", "1f", 0.5, 0, 0.5], ["Te", "2i", 0.0721, 0.8276, 0.6524], ["Te", "2i", 0.2191, 0.5136, 0.9206], ["Te", "2i", 0.4856, 0.0227, 0.1655], ["O", "2i", 0.1108, 0.4708, 0.1016], ["O", "2i", 0.1683, 0.222, 0.4278], ["O", "2i", 0.1724, 0.7611, 0.9194], ["O", "2i", 0.2278, 0.5778, 0.7341], ["O", "2i", 0.2413, 0.127, 0.9025], ["O", "2i", 0.2761, 0.8928, 0.1477], ["O", "2i", 0.2884, 0.8168, 0.5296], ["O", "2i", 0.4076, 0.0775, 0.6733]], "relaxed_in": "r²SCAN", "starting_structure": "a measured one from the Crystallography Open Database", "slab": {"atoms": 130, "thickness_A": 23.3, "surface_cell": {"a": 8.02, "b": 12.81, "gamma": 91.4}}}, "values": {"surface_energy_J_per_m2": 0.49, "ionisation_energy_eV": 6.13, "electron_affinity_eV": 2.58, "ionisation_energy_hse06_eV": 6.7, "electron_affinity_hse06_eV": 2.34, "gap_at_face_eV": 3.43, "filled_surface_states_above_valence_top_eV": 0.12, "tensile_surface_stress_averaged_over_directions_N_per_m": 0.5, "outer_atoms_move_out_from_slab_middle_A": {"O": 0.0}}, "ground_state": {"method": "r²SCAN", "program": "dft", "energy_above_hull_meV_per_atom": 0, "magnetic_order": "none"}, "run_times": {"this_property": ["The learned potential PET-OMat, first guess at the structure, which DFT may not use (26 atoms): 9 s on 4 vCPUs (AMD EPYC).", "The learned potential PET-OMat, screening and relaxations of candidate slabs, 4 runs (at most 128 atoms): from 2.9 min (1 face) to 9.7 min (12 faces) on 16 vCPUs, summing to 20 min.", "r²SCAN relaxation in a fixed cell, 6 runs (cell with vacuum): from 43 s (78 atoms, 3 k-points, 7 steps) to 4.8 min (130 atoms, 4 k-points, 12 steps) on 16 vCPUs, summing to 12 min.", "r²SCAN single point, 17 runs: from 5 s (26 atoms, 32 k-points) to 5.2 min (78 atoms, 50 k-points, cell with vacuum) on 16 vCPUs, summing to 23 min.", "r²SCAN single point with band energies, 3 runs (cell with vacuum): from 2.0 min (78 atoms, 8 k-points, bands at 22 k-points) to 8.7 min (130 atoms, 8 k-points, bands at 22 k-points) on 16 vCPUs (Intel Xeon), summing to 16 min.", "r²SCAN single point with band energies (26 atoms, 18 k-points, bands at 1 k-point): 22 s on 4 vCPUs (Intel Xeon).", "HSE06 single point with band energies (26 atoms, 18 k-points, bands at 4 k-points): 54 s on 16 vCPUs (Intel Xeon).", "HSE06 single point, 3 runs (cell with vacuum): from 1.8 min (78 atoms, 2 k-points) to 3.5 min (52 atoms, 6 k-points) on 16 vCPUs (Intel Xeon), summing to 8.4 min.", "Together these used 22 vCPU-hours.", "These runs were for 4 cuts of its faces together."]}}